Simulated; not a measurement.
{"formula": "ScPTe", "space_group": "Pnma", "property": "electric field gradients and quadrupole couplings", "method": {"name": "r²SCAN", "program": "dft", "known_error": "These runs use's own PAW data, which differ from the ground state's."}, "notes": ["The gradients are for atoms at rest. Vzz is the tensor's principal value of largest size. A coupling is the size of eQVzz/h, for the isotope's tabulated quadrupole moment Q (Stone, IAEA, INDC(NDS)-0833, 2021).", "Spin–orbit coupling is left out, which can move the gradients at and beside Te. In our tests it moved some heavy elements' by next to nothing, and Bi's in Bi₂Se₃ by over half."], "caution": "Some of these results are doubtful; see the notes after them.", "values": {"sites": {"Sc": {"Vzz_1e21_V_per_m2": -0.53, "asymmetry": 0.61, "Vzz_axis": "along a", "isotope": "45Sc", "quadrupole_coupling_size_MHz": 2.83, "highest_NQR_line_MHz": 0.583}, "P": {"Vzz_1e21_V_per_m2": -10.5, "asymmetry": 0.53}, "Te": {"Vzz_1e21_V_per_m2": 5.99, "asymmetry": 0.26}}}, "structure": {"cell": {"a": 7.11, "b": 3.803, "c": 9.414}, "sites": [["Sc", "4c", 0.2408, 0.25, 0.1568], ["P", "4c", 0.089, 0.25, 0.4622], ["Te", "4c", 0.0809, 0.25, 0.8522]], "relaxed_in": "r²SCAN", "starting_structure": "a calculated one from the Alexandria database"}, "ground_state": {"method": "r²SCAN", "program": "dft", "energy_above_hull_meV_per_atom": 97, "magnetic_order": "none"}, "notes_on_the_results": {"notes": ["At P and Te, a coarser mesh of k-points may change the gradient by up to a quarter, or by 0.04 × 10²¹ V/m² where it is small.", "The remaining notes are on the crystal's structure and ground state.", "The ground state's bands, in r²SCAN, touch or overlap only slightly, and that functional can close a real gap."]}, "run_times": {"this_property": ["r²SCAN single point with electric field gradients (12 atoms, 720 k-points): 59 s on 4 vCPUs (Intel Xeon).", "r²SCAN single point with electric field gradients on a coarser k-mesh as a check (12 atoms, 360 k-points): 41 s on 4 vCPUs (Intel Xeon).", "Together these used 6.7 vCPU-minutes."]}}